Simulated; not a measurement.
{"formula": "CsCrO3(OH)", "space_group": "P2_1/c", "property": "relaxed structure and formation energy", "method": {"name": "r²SCAN", "program": "dft", "known_error": "On oxides and halides in our tests, it missed measured formation enthalpies by 0.07 eV per atom and volumes by 1% on average. Its competing phases and elements may have used any of our builds. Put on one zero, their energies agreed within 0.13 meV per atom in nine of ten, but about one magnetic run in fifty ended in another state."}, "notes": ["A learned potential took the relaxation's first steps, and DFT finished it. No distortion of lower symmetry was looked for, except any that an order of spins or orbitals brings, so the crystal may be unstable against one.", "The hull is built from a list of measured and predicted phases of these elements, in the same method. Most of those were relaxed by a learned potential and then loosely by DFT, which in a few left the potential's cell as it was.", "In our tests the cohesive energies of 22 transition metals missed by 0.4 eV per atom on average, and a compound carries its elements' errors in proportion.", "A label such as O1 counts that element's sites, in the structure's order.", "The formation energy is relative to bcc Cs, antiferromagnetic bcc Cr, O₂ molecules and H₂ molecules.", "Our list of phases has no other structure of this formula, so none was compared.", "In a chromate or an alkali metal's vanadate, the gap in r²SCAN can be too wide, as four were by 15 to 23% in our tests."], "structure": {"cell": {"a": 7.811, "b": 8.449, "c": 7.838, "beta": 110.7}, "sites": [["Cs", "4e", 0.2112, 0.1364, 0.2061], ["Cr", "4e", 0.2671, 0.631, 0.2454], ["O", "4e", 0.1155, 0.7372, 0.6503], ["O", "4e", 0.1768, 0.0112, 0.8198], ["O", "4e", 0.3532, 0.5513, 0.0842], ["O", "4e", 0.4348, 0.7116, 0.41], ["H", "4e", 0.3838, 0.6372, 1.012]], "relaxed_in": "r²SCAN", "before_relaxation": {"source": "a calculated one from the Open Quantum Materials Database", "space_group": "P2_1/c", "cell": {"a": 7.638, "b": 8.303, "c": 7.724, "beta": 109.19}, "sites": [["Cs", "4e", 0.2079, 0.131, 0.1999], ["Cr", "4e", 0.266, 0.628, 0.2286], ["O", "4e", 0.1052, 0.7389, 0.6399], ["O", "4e", 0.1804, 0.0214, 0.8114], ["O", "4e", 0.352, 0.5522, 0.06], ["O", "4e", 0.4388, 0.7149, 0.391], ["H", "4e", 0.3891, 0.644, 0.9879]]}}, "values": {"formation_energy_eV_per_atom": -1.81, "energy_above_hull_meV_per_atom": 22, "cohesive_energy_eV_per_atom": 4.36, "band_gap_eV": 3.15, "gap_is_direct": false, "least_direct_gap_eV": 3.18, "density_g_per_cm3": 3.43, "volume_Å3_per_atom": 17.28, "magnetic_order": "none", "dimensions_of_bonding": 3, "is_polar": false, "nearest_neighbours_Å": {"O–H": 1.0, "Cr–O": 1.6, "Cs–O": 3.13}, "neighbours": {"Cs": "11 O at 3.13 to 3.90 Å and 2 Cr at 3.89 and 3.96 Å [1 more O at 4.06 Å]", "Cr": "4 O (2 at 1.60, 1 at 1.63 and 1 at 1.76 Å) [CrO₄ tetrahedron]", "O1 and O2": "1 Cr at 1.60 Å and 3 Cs at 3.13 to 3.31 Å", "O3": "1 H at 1.00 Å, 1 Cr at 1.76 Å and 3 Cs (1 at 3.19, 1 at 3.29 and 1 at 3.90 Å)", "O4": "1 Cr at 1.63 Å and 2 Cs at 3.26 and 3.53 Å", "H": "1 O at 1.00 Å, facing 1 O at 1.63 Å (O–H···O 175°)"}, "lowest_mixture_of_other_formulas": [{"formula": "Cs2Cr2O7", "space_group": "C2/c", "share_of_atoms": 0.786, "formation_energy_eV_per_atom": -2.046, "structure_is_by_analogy": true}, {"formula": "H2O", "space_group": "Cmc2_1", "share_of_atoms": 0.214, "formation_energy_eV_per_atom": -1.045, "structure_is_from": "the Materials Project"}], "energy_above_that_mixture_meV_per_atom": 22}, "notes_on_the_results": {"notes": ["No moments survive from a start with parallel spins.", "The band gap is indirect, from the zone-boundary point k = (0.5, 0.5, 0) to Γ. The least direct gap lies at Γ. Here k is in the reciprocal axes of the conventional cell."]}, "run_times": {"relaxation_and_ground_state": ["The learned potential PET-OMat, first guess at the structure, which DFT may not use (28 atoms): 11 s on 4 vCPUs (Intel Xeon).", "r²SCAN single point, 2 runs (28 atoms): 6 s (72 k-points) and 18 s (3×3×3 k-mesh, spin-polarised) on 16 vCPUs.", "r²SCAN relaxation (28 atoms, 3×3×3 k-mesh, 9 steps): 52 s on 16 vCPUs (Intel Xeon).", "r²SCAN single point with band energies, 2 runs (28 atoms, 3×3×3 k-mesh): 7 s (bands at 38 k-points) and 12 s (bands at 71 k-points) on 16 vCPUs (AMD EPYC).", "Together these used 26 vCPU-minutes."]}}